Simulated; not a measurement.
{"formula": "Ba4Zr3O10", "space_group": "I4/mmm", "property": "surface energy and band edges", "of": {"face": "(1 0 2)", "termination": "ZrO2, with BaO at 0.34 Å, BaO at 0.54 Å, ZrO2 at 0.90 Å and BaO at 1.25 Å beneath it as cut"}, "method": {"name": "r²SCAN on a slab, with HSE06 for the band edges that are marked so", "program": "dft", "known_error": "In our tests on ten faces, ionisation energies were on average 0.4 eV off in HSE06 and 0.8 in r²SCAN, and up to 1.1 and 1.7 too low (MgO), and seven faces' affinities 0.3 and 0.4 eV off on average, and up to 0.9 and 1.2; the surface energy is untested."}, "notes": ["The band edges are the crystal's own, and leave out the face's states in the gap.", "The cut breaks 24.2 Ba–O (2.87 to 2.99 Å) and 6.1 Zr–O (2.10 to 2.13 Å) bonds per nm², for the two new faces together.", "The slab is bare and stoichiometric. A learned potential (PET-OMat) chose its cut and starting positions, from which r²SCAN relaxed it, with its middle held. A reconstruction may have been missed.", "The remaining notes are on the crystal's structure and ground state.", "The gap in r²SCAN is typically 20 to 30% too narrow, by our tests."], "caution": "Some of these results are doubtful; see the notes after them.", "values": {"surface_energy_J_per_m2": 1.39, "ionisation_energy_eV": 4.68, "electron_affinity_eV": 0.96, "ionisation_energy_hse06_eV": 5.31, "electron_affinity_hse06_eV": 0.62, "gap_at_face_eV": 1.18, "filled_surface_states_above_valence_top_eV": 1.46, "empty_surface_states_below_conduction_bottom_eV": 1.09, "tensile_surface_stress_averaged_over_directions_N_per_m": 0.3, "outer_atoms_move_out_from_slab_middle_A": {"Zr": -0.15, "O": {"least": -0.17, "greatest": 0.21}}}, "structure": {"cell": {"a": 4.204, "c": 30.258}, "sites": [["Ba", "4e", 0, 0, 0.2963], ["Ba", "4e", 0, 0, 0.4311], ["Zr", "2a", 0, 0, 0], ["Zr", "4e", 0, 0, 0.1399], ["O", "4c", 0, 0.5, 0], ["O", "4e", 0, 0, 0.0695], ["O", "4e", 0, 0, 0.2089], ["O", "8g", 0, 0.5, 0.139]], "relaxed_in": "r²SCAN", "starting_structure": "a calculated one from the Alexandria database", "slab": {"atoms": 153, "thickness_A": 18.2, "surface_cell": {"a": 4.2, "b": 31.41, "gamma": 90.0}}}, "ground_state": {"method": "r²SCAN", "program": "dft", "energy_above_hull_meV_per_atom": 0, "magnetic_order": "none"}, "notes_on_the_results": {"notes": ["The surface energy isn't converged with thickness: a thinner slab gives 1.27 J/m².", "The surface stress isn't converged with thickness: a thinner slab gives 0.9 N/m."]}, "run_times": {"this_property": ["The learned potential PET-OMat, first guess at the structure, which DFT may not use (17 atoms): 12 s on 4 vCPUs (AMD EPYC).", "The learned potential PET-OMat, screening and relaxations of candidate slabs, 4 runs: from 40 s (at most 128 atoms, 1 face) to 4.7 min (at most 128 atoms, 13 faces) on 16 vCPUs, summing to 10 min.", "r²SCAN relaxation in a fixed cell (17 atoms, 16 k-points, cell with vacuum, 5 steps): 14 s on 4 vCPUs (Intel Xeon 6975P-C).", "r²SCAN relaxation in a fixed cell, 5 runs (cell with vacuum): from 12 s (34 atoms, 16 k-points, 2 steps) to 3.6 min (153 atoms, 4 k-points, 10 steps) on 16 vCPUs (AMD EPYC), summing to 7.5 min.", "r²SCAN single point, 6 runs: from 6 s (17 atoms, 9 k-points, cell with vacuum) to 31 s (17 atoms, 60 k-points) on 4 vCPUs, summing to 2.2 min.", "r²SCAN single point, 6 runs (cell with vacuum): from 21 s (85 atoms, 3 k-points) to 72 s (153 atoms, 5 k-points) on 16 vCPUs (AMD EPYC), summing to 4.2 min.", "r²SCAN single point with band energies, 3 runs (cell with vacuum): from 23 s (34 atoms, 25 k-points, bands at 23 k-points) to 3.3 min (153 atoms, 5 k-points, bands at 15 k-points) on 16 vCPUs (AMD EPYC), summing to 6.2 min.", "r²SCAN single point with band energies (17 atoms, 25 k-points, bands at 1 k-point): 7 s on 4 vCPUs (AMD EPYC).", "HSE06 single point with band energies (17 atoms, 25 k-points, bands at 3 k-points): 16 s on 16 vCPUs (AMD EPYC).", "HSE06 single point, 2 runs (cell with vacuum): 24 s (17 atoms, 9 k-points) and 41 min (85 atoms, 3 k-points) on 16 vCPUs (AMD EPYC).", "HSE06 single point (102 atoms, 3 k-points, cell with vacuum): 69 min on 32 vCPUs (Intel Xeon).", "Together these used 56 vCPU-hours.", "These runs were for 3 cuts of its faces together."]}}